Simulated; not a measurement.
{"formula": "Zr3N4", "space_group": "I-43d", "property": "the gap in a hybrid that is tuned to an exact condition in this crystal", "method": {"name": "an optimally tuned hybrid, starting from the crystal as relaxed in r²SCAN", "program": "Our DFT code; Quantum ESPRESSO 7.5 and the patched development version 8.0dev_s227 for the tuning; Wannier90 4.0.3", "run_in": "an optimally tuned hybrid with spin–orbit coupling", "in_general": "It is a PBE-based variant of Wing et al.'s hybrid (arXiv:2012.03278). Exact exchange has a share 1/ε∞ at long range. At short range it is tuned until removing an electron from a valence Wannier function costs its level's depth. Elements beyond Ni bring spin–orbit coupling. On 16 simple solids' measured cells, ours missed measured gaps by 0.13 eV on average, 0.4 at worst, allowing for omitted zero-point motion. Quantum ESPRESSO gives the energies, Wannier90 the function, pydefect the images' term and our DFT code the bands. Our own scripts find the share and the function's level and spread, and take spin–orbit coupling and off-mesh edges from a simpler hybrid.", "caveats": ["With r²SCAN's permittivity in place of a hybrid's, this version's gaps lay 0.1 eV under the published method's on average in 16 solids, and 0.3 eV under at most."]}, "notes": ["The crystal as relaxed in r²SCAN was calculated, with no atom moved, in a hybrid based on PBE whose share of exact exchange changes smoothly with the distance between electrons, from one value to another, and is half-way at 1.3 Å. That distance, set by a range parameter of 0.2 per bohr, is held fixed. Quantum ESPRESSO and Wannier90 tuned the share, and our DFT code gave the bands.", "The share at short range was tuned on a Wannier function of the topmost isolated valence bands (12 per formula unit), the one whose mean level was highest in a first trial. Its centre is at N, and its spread is 2.19 Å²."], "structure": {"cell": {"a": 6.776}, "sites": [["Zr", "12a", 0.375, 0, 0.25], ["N", "16c", 0.0647, 0.0647, 0.0647]], "relaxed_in": "r²SCAN", "starting_structure": "a measured one from the Crystallography Open Database"}, "values": {"band_gap_by_the_optimally_tuned_hybrid_in_eV": 1.27, "excess_of_the_least_direct_gap_over_the_band_gap_by_the_optimally_tuned_hybrid_in_eV": 0, "tuned_share_of_exact_exchange_at_short_range_in_%": 12.7, "spread_of_the_Wannier_function_that_it's_tuned_on_in_Å²": 2.19}, "notes_on_the_results": {"notes": ["At long range the share is 8.9%, the inverse of the electronic permittivity, which by perturbation theory in r²SCAN is 11.2.", "In exact theory, taking an electron out of the highest filled level costs just that level's depth. A solid's bands are too spread out to show whether a hybrid obeys this, so it is asked of the function. In a cell of 56 atoms, with 0.22 eV added for the hole's periodic images, taking the electron out cost 0.08 eV more than the depth at a share of 10%, and 0.31 eV less than the depth at a share of 24%. A straight line through those gives the tuned share, 12.7%. An error of a tenth in the images' term would move that by 0.8 points.", "Band gap in the tuned hybrid, with spin–orbit coupling: 1.27 eV, direct, at Γ. Without the coupling the band gap is 1.31 eV."]}, "run_times": {"this_calculation": ["Our DFT code, r²SCAN DFPT permittivity and Born charges with their ground state (14 atoms, 6×6×6 k-mesh, further k-points of its own for the field's response): 17 s on 16 vCPUs (AMD EPYC).", "pydefect, image-charge correction: 4 s on 4 vCPUs (AMD EPYC).", "Our DFT code, PBE-based global hybrid single point with band energies (14 atoms, 5×5×5 k-mesh, bands at 1 k-point): 47 s on 16 vCPUs (Intel Xeon).", "Our DFT code, range-separated hybrid single point (14 atoms, 5×5×5 k-mesh): 17 s on 16 vCPUs (AMD EPYC).", "Our DFT code, r²SCAN+SOC single point with band energies (14 atoms, 32 k-points, with a search for the band edges over many further k-points): 8 s on 16 vCPUs (AMD EPYC).", "Our DFT code, PBE-based global hybrid+SOC single point (14 atoms, 5×5×5 k-mesh): 2.2 min on 16 vCPUs (AMD EPYC)."]}}